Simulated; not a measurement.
{"molecule": "PtMe(cod)", "what": "How (1,5-cyclooctadiene)(methyl)platinum ionises, takes up an electron and breaks into ions, in the gas", "formula": "C9H15Pt", "ligands": {"Me": "methyl", "cod": "1,5-cyclooctadiene"}, "about": "Each species is calculated as one molecule in vacuum, in its lowest form found. Molecules are chosen to fill series, and some have never been made.", "series": ["The ions of PtMeₙ(cod), in the gas", "Ions by the loss of cod from PtMeₙ(cod), in the gas"], "method": {"program": "PySCF 2.15.1, with density fitting. Our own code converges most of its orbitals, by direct minimisation, moves the atoms, and does some of its sums in a faster order.", "structures": "Relaxed in ωB97X-D3(BJ) and def2-TZVP (def2-SVP on C and H past 12 atoms), with core potentials beyond Kr, and with diffuse s and p functions for an anion. Differences of its forces gave the harmonic vibrations. Hirshfeld's charges and spins rest on spherical, spin-restricted Hartree–Fock atoms in their ground configurations, with fractional fillings.", "search": "A neutral's shapes, conformers and spins were searched with the learned potential OrbMol-v2, and then with DFT. Each ion was relaxed in its likely spins, first in def2-SVP, from the neutral's structure, from forms that the potential proposed and, with up to 8 atoms, from stretched and bent ones. It's the lowest form that any start reached, even if its bonds changed. Other isomers weren't searched for, and may lie lower.", "energies": "Differences of single points on those structures, with all electrons and scalar relativity (X2C), in x2c-TZVPPall with diffuse s, p and d functions (on H, x2c-TZVPall with a diffuse s). Each electronic state is the lowest found in ωB97X-D3(BJ), and the other methods start from it. Open shells are unrestricted, and so is a singlet where that was found to lower it. The main method is ωB97M-V, whose VV10 term is added after convergence, and B2GP-PLYP is a double hybrid. Each species has the spin that is lowest in ωB97M-V, unless all three other functionals put another lower. PBE0, and r²SCAN more so, tend to spread a hole or an extra electron too widely, which makes such ions too stable. An anion counts only if it holds its electron, in ωB97M-V and at its own structure, since the energy of one that doesn't depends on the basis.", "shared_terms": "Every method's value includes the same spin–orbit shift, from two-component X2C with Boettger's screening, in a split-valence basis, with 30% exact and 70% non-collinear Slater exchange, whose spin part is scaled where a transition metal's spin would otherwise change. In tests that scaling itself lowered a state by up to 0.14 eV (2% of an ionisation energy), and which states had it isn't recorded. The shift can also miss much of a degenerate level's lowering, which matters most in small radicals of heavy metals. Adiabatic values and thresholds are for 0 K, with the same unscaled zero-point energies. Vertical ones have none. An affinity is positive where the anion lies below the neutral.", "neutrals_whose_search_was_refined_in_PBE0-D3(BJ)_in_dft": ["PtMe(cod)", "Pt(cod)", "CH3", "cod"]}, "checks_against_measurements": ["On 24 measured vertical ionisation energies of transition metals' compounds (d⁰ and d¹⁰ halides and oxides, metallocenes and two carbonyls), ωB97M-V is off by a mean of 0.22 eV (2.3%), which passes the limit of 5% that was set beforehand, as do its trends. It had no case like this one, so this counts as unchecked.", "On 23 measured adiabatic ionisation energies of transition metals' compounds (small oxides, carbonyls, Cp compounds and three monofluorides), ωB97M-V is off by a mean of 0.22 eV (2.9%), which passes the limit of 5% that was set beforehand, as do its trends. It had no case like this one, so this counts as unchecked.", "On 36 measured adiabatic electron affinities of transition metals' compounds (mostly oxides and carbonyls, with only two halides), ωB97M-V is off by a mean of 0.20 eV (9.8%), which passes the limit of 12% that was set beforehand, as do its trends. It had no case like this one, so this counts as unchecked.", "On 14 measured vertical detachment energies (two thirds of them of metal halides' closed-shell anions), ωB97M-V is off by a mean of 0.13 eV (2.7%), but that is too few to judge. It gave no value for 1 more. Its mean signed error is -2.0%, and its largest is 0.22 eV. Its differences between related molecules are 17% off, and 5 of the 5 that are clearly not zero have the right sign. The other methods' mean errors are PBE0-D3(BJ) 11.1% on 14, r²SCAN-D4 15.0% on 14, B2GP-PLYP-D3(BJ) 5.4% on 14, CCSD(T) 1.2% on 14.", "On 16 measured thresholds of dissociative ionisation (of halomethanes, three hydrides and three carbonyls), ωB97M-V is off by a mean of 0.25 eV (2.1%), which passes the limit of 3% that was set beforehand, as do its trends. It had no case like this one, so this counts as unchecked.", "Vertical affinities and the other thresholds have no check of their own."], "check_of_the_search": "120 of these molecules, of up to 25 atoms, were drawn at random and calculated again from other starts, with twice the search. Of 63 main-group ones, 59 kept their ionisation energies and adiabatic affinity within 0.05 eV (about 0.5% of an ionisation energy), and in 1 a value changed by over 0.2 eV or only one search found the ion. Of 57 with a transition metal, 54 kept their ionisation energies and adiabatic affinity within 0.05 eV (about 0.5% of an ionisation energy), and in none a value changed by over 0.2 eV or only one search found the ion.", "check_in_a_second_code": "Psi4 1.11 repeated ωB97M-V's single points for 56 small molecules drawn at random, from its own first guess and with no search for the electronic state. Of 99 adiabatic ionisation energies and affinities, 88 agree within 0.02 eV (about 0.2% of an ionisation energy, or 1% of an affinity), and 9 differ by over 0.1 eV. In 8 of those Psi4's total energies are the higher, as they would be if it stopped in a higher state. The median difference is 0.3 meV. ", "doubts": ["Some of these results are doubtful; see the notes after them."], "ionisation": {"vertical_ionisation_energy": {"eV": {"ωB97M-V": 6.22, "PBE0-D3(BJ)": 6.2, "r²SCAN-D4": 6.27, "B2GP-PLYP-D3(BJ)": 6.23}, "agreement": "They agree on its sign, and span 0.07 eV (1% of ωB97M-V's).", "of_which_eV": {"spin–orbit": -0.01}}, "adiabatic_ionisation_energy": {"eV": {"ωB97M-V": 5.91, "PBE0-D3(BJ)": 5.85, "r²SCAN-D4": 5.92, "B2GP-PLYP-D3(BJ)": 5.84}, "agreement": "They agree on its sign, and span 0.08 eV (1% of ωB97M-V's).", "of_which_eV": {"zero-point": 0.06, "spin–orbit": 0.0}}, "the_ion's_relaxation_from_the_neutral's_structure_in_ωB97M-V_eV": -0.38, "the_orbital_that_is_emptied_in_ωB97M-V": {"percent_on": {"C 2p": 35, "Pt 5d": 32, "Pt 6s": 24, "beyond the free atoms' filled and partly filled shells": 4}, "rms_radius_Å": 1.9, "without_that_electron_it_is_a": "singlet"}}, "attachment": {"vertical_electron_affinity": {"eV": {"ωB97M-V": 0.42, "PBE0-D3(BJ)": 0.39, "r²SCAN-D4": 0.44, "B2GP-PLYP-D3(BJ)": 0.71}, "agreement": "They agree on its sign, and span 0.32 eV (76% of ωB97M-V's).", "of_which_eV": {"spin–orbit": 0.02}}, "adiabatic_electron_affinity": {"the_ion_is": "rearranged", "eV": {"ωB97M-V": 1.18, "PBE0-D3(BJ)": 1.13, "r²SCAN-D4": 1.1, "B2GP-PLYP-D3(BJ)": 1.32}, "agreement": "They agree on its sign, and span 0.22 eV (19% of ωB97M-V's).", "of_which_eV": {"zero-point": 0.09, "spin–orbit": -0.08}}, "anion's_vertical_detachment_energy": {"the_ion_is": "rearranged", "eV": {"ωB97M-V": 1.88, "PBE0-D3(BJ)": 1.92, "r²SCAN-D4": 2.05, "B2GP-PLYP-D3(BJ)": 2.27}, "agreement": "They agree on its sign, and span 0.39 eV (21% of ωB97M-V's).", "of_which_eV": {"spin–orbit": -0.15}}, "the_ion's_relaxation_from_the_neutral's_structure_in_ωB97M-V_eV": -0.76, "the_extra_electron's_orbital_in_the_relaxed_anion_in_ωB97M-V": {"percent_on": {"Pt 5d": 47, "Pt 6s": 36, "C 2p": 15}, "rms_radius_Å": 1.7, "without_that_electron_it_is_a": "doublet"}, "notes": ["PtMe(cod)⁻ has 2 stretched or broken Pt–C bonds (3.23, 3.50 Å).", "A spectrum is unlikely to show the adiabatic value, since that form is so unlike the neutral, and a barrier may lie between them.", "In the search's def2-SVP, the lowest form with the neutral's bonds is a triplet 1.6 eV higher, which may not be a minimum."]}, "breaking": {"a_threshold_is": "The least energy that an electron has to bring, for two parts at rest in their lowest forms. An ion can appear later than that, since no barrier or rate of breaking is calculated, and attachment happens only at the molecule's resonances, which aren't calculated either. A negative threshold means that the step gives out energy. To break a bond into neutrals or an ion pair, an electron usually has to excite the molecule first, which can take several eV more than the energy given. Only the breaks that are listed were calculated, and another, such as one within a ligand or the loss of H2 or HX, may need less.", "breaks": [{"parts": [{"species": "Pt(cod)", "name": "(1,5-cyclooctadiene)platinum", "spins": {"Pt(cod)": "singlet", "Pt(cod)⁺": "doublet", "Pt(cod)⁻": "doublet"}, "in_ωB97M-V_eV": {"adiabatic ionisation energy, to Pt(cod)⁺ (rearranged)": 5.85, "adiabatic electron affinity": 0.6}, "notes": ["Pt(cod)⁺ has 2 new Pt–C contacts at a bonding distance (2.17, 2.18 Å).", "In the search's def2-SVP, the lowest form with the neutral's bonds is a doublet 1.5 eV higher, which may not be a minimum."]}, {"species": "CH3", "name": "methyl radical", "spins": {"CH3": "doublet", "CH3⁺": "singlet", "CH3⁻": "singlet"}, "in_ωB97M-V_eV": {"adiabatic ionisation energy": 9.74, "adiabatic electron affinity": 0.05}}], "thresholds": [{"bond dissociation energy at 0 K": "PtMe(cod) → Pt(cod) + CH3", "eV": {"ωB97M-V": 2.74, "PBE0-D3(BJ)": 2.71, "r²SCAN-D4": 2.74, "B2GP-PLYP-D3(BJ)": 2.62}, "agreement": "They agree on its sign, and span 0.12 eV (4% of ωB97M-V's).", "of_which_eV": {"zero-point": -0.17, "spin–orbit": 0.11}}, {"dissociative ionisation": "e⁻ + PtMe(cod) → Pt(cod)⁺ (rearranged) + CH3 + 2 e⁻", "eV": {"ωB97M-V": 8.59, "PBE0-D3(BJ)": 8.54, "r²SCAN-D4": 8.59, "B2GP-PLYP-D3(BJ)": 8.64}, "agreement": "They agree on its sign, and span 0.10 eV (1% of ωB97M-V's).", "of_which_eV": {"zero-point": -0.15, "spin–orbit": 0.02}, "dissociation_energy_of_PtMe(cod)⁺_into_these_in_ωB97M-V_eV": 2.68}, {"dissociative ionisation": "e⁻ + PtMe(cod) → Pt(cod) + CH3⁺ + 2 e⁻", "eV": {"ωB97M-V": 12.48, "PBE0-D3(BJ)": 12.7, "r²SCAN-D4": 12.89, "B2GP-PLYP-D3(BJ)": 12.4}, "agreement": "They agree on its sign, and span 0.49 eV (4% of ωB97M-V's).", "of_which_eV": {"zero-point": -0.12, "spin–orbit": 0.11}, "dissociation_energy_of_PtMe(cod)⁺_into_these_in_ωB97M-V_eV": 6.56}, {"dissociative attachment": "e⁻ + PtMe(cod) → Pt(cod)⁻ + CH3", "eV": {"ωB97M-V": 2.14, "PBE0-D3(BJ)": 2.04, "r²SCAN-D4": 1.95, "B2GP-PLYP-D3(BJ)": 1.97}, "agreement": "They agree on its sign, and span 0.19 eV (9% of ωB97M-V's).", "of_which_eV": {"zero-point": -0.22, "spin–orbit": 0.07}, "dissociation_energy_of_PtMe(cod)⁻_into_these_in_ωB97M-V_eV": 3.32}, {"dissociative attachment": "e⁻ + PtMe(cod) → Pt(cod) + CH3⁻", "eV": {"ωB97M-V": 2.69, "PBE0-D3(BJ)": 2.78, "r²SCAN-D4": 2.87, "B2GP-PLYP-D3(BJ)": 2.67}, "agreement": "They agree on its sign, and span 0.20 eV (7% of ωB97M-V's).", "of_which_eV": {"zero-point": -0.2, "spin–orbit": 0.11}, "dissociation_energy_of_PtMe(cod)⁻_into_these_in_ωB97M-V_eV": 3.87}, {"ion pair": "e⁻ + PtMe(cod) → Pt(cod)⁺ (rearranged) + CH3⁻ + e⁻", "eV": {"ωB97M-V": 8.54, "PBE0-D3(BJ)": 8.62, "r²SCAN-D4": 8.72, "B2GP-PLYP-D3(BJ)": 8.69}, "agreement": "They agree on its sign, and span 0.18 eV (2% of ωB97M-V's).", "of_which_eV": {"zero-point": -0.18, "spin–orbit": 0.02}}]}, {"parts": [{"species": "PtMe", "name": "methylplatinum", "spins": {"PtMe": "doublet", "PtMe⁺": "singlet", "PtMe⁻": "singlet"}, "in_ωB97M-V_eV": {"adiabatic ionisation energy": 8.7, "adiabatic electron affinity": 1.21}}, {"species": "cod", "name": "1,5-cyclooctadiene", "spins": {"cod": "singlet", "cod⁺": "doublet"}, "in_ωB97M-V_eV": {"adiabatic ionisation energy": 8.54}, "notes": ["No form of cod⁻ was found that holds its electron and lies less than 1 eV above cod, in ωB97X-D3(BJ) and without zero-point energy."]}], "thresholds": [{"bond dissociation energy at 0 K": "PtMe(cod) → PtMe + cod", "eV": {"ωB97M-V": 2.03, "PBE0-D3(BJ)": 2.26, "r²SCAN-D4": 2.58, "B2GP-PLYP-D3(BJ)": 2.38}, "agreement": "They agree on its sign, and span 0.55 eV (27% of ωB97M-V's).", "of_which_eV": {"zero-point": -0.05, "spin–orbit": -0.2}}, {"dissociative ionisation": "e⁻ + PtMe(cod) → PtMe⁺ + cod + 2 e⁻", "eV": {"ωB97M-V": 10.93, "PBE0-D3(BJ)": 11.26, "r²SCAN-D4": 11.58, "B2GP-PLYP-D3(BJ)": 11.41}, "agreement": "They agree on its sign, and span 0.65 eV (6% of ωB97M-V's).", "of_which_eV": {"zero-point": -0.07}, "dissociation_energy_of_PtMe(cod)⁺_into_these_in_ωB97M-V_eV": 5.02}, {"dissociative ionisation": "e⁻ + PtMe(cod) → PtMe + cod⁺ + 2 e⁻", "eV": {"ωB97M-V": 10.57, "PBE0-D3(BJ)": 10.6, "r²SCAN-D4": 10.82, "B2GP-PLYP-D3(BJ)": 10.9}, "agreement": "They agree on its sign, and span 0.33 eV (3% of ωB97M-V's).", "of_which_eV": {"zero-point": -0.11, "spin–orbit": -0.2}, "dissociation_energy_of_PtMe(cod)⁺_into_these_in_ωB97M-V_eV": 4.65}, {"dissociative attachment": "e⁻ + PtMe(cod) → PtMe⁻ + cod", "eV": {"ωB97M-V": 0.82, "PBE0-D3(BJ)": 0.87, "r²SCAN-D4": 0.96, "B2GP-PLYP-D3(BJ)": 0.8}, "agreement": "They agree on its sign, and span 0.16 eV (20% of ωB97M-V's).", "of_which_eV": {"zero-point": -0.07, "spin–orbit": 0.16}, "dissociation_energy_of_PtMe(cod)⁻_into_these_in_ωB97M-V_eV": 2.0}, {"ion pair": "e⁻ + PtMe(cod) → PtMe⁻ + cod⁺ + e⁻", "eV": {"ωB97M-V": 9.36, "PBE0-D3(BJ)": 9.21, "r²SCAN-D4": 9.2, "B2GP-PLYP-D3(BJ)": 9.32}, "agreement": "They agree on its sign, and span 0.16 eV (2% of ωB97M-V's).", "of_which_eV": {"zero-point": -0.14, "spin–orbit": 0.16}}]}], "notes": ["In ωB97M-V the lowest dissociative ionisation here is e⁻ + PtMe(cod) → Pt(cod)⁺ (rearranged) + CH3 + 2 e⁻, at 8.59 eV. It's the lowest in the other methods too.", "Of the thresholds given, the lowest whose ion keeps its own bonds is e⁻ + PtMe(cod) → PtMe + cod⁺ + 2 e⁻, at 10.57 eV.", "In ωB97M-V the lowest dissociative attachment here is e⁻ + PtMe(cod) → PtMe⁻ + cod, at 0.82 eV. It's the lowest in the other methods too."]}, "structures": [{"species": "PtMe(cod)", "spin": "doublet", "⟨S²⟩_in_ωB97M-V": 0.75, "in_ωB97X-D3(BJ)": {"parts": [{"part": "Pt", "count": 1, "Hirshfeld_charge_e": 0.24, "Hirshfeld_spin": 0.72}, {"part": "Me", "count": 1, "distances_Å": {"Pt–C": 2.068}, "Hirshfeld_charge_e": -0.26, "Hirshfeld_spin": 0.09}, {"part": "cod", "count": 1, "distances_Å": {"Pt–C": [2.19, 2.214, 2.237, 2.285]}, "Hirshfeld_charge_e": 0.02, "Hirshfeld_spin": 0.2}], "angles_degrees": {"C–Pt–cod": [140]}, "zero_point_energy_eV": 5.977, "atoms_Å": "Pt 0.000 0.000 0.000; C -0.794 -0.004 -1.909; H -1.015 -1.043 -2.220; H -1.752 0.547 -1.937; H -0.133 0.436 -2.677; C 1.239 1.926 1.960; C 2.337 1.895 0.876; C 1.918 1.177 -0.394; C 2.134 -0.169 -0.650; C 2.775 -1.161 0.296; C 2.336 -1.018 1.768; C 0.872 -0.638 1.932; C 0.402 0.667 2.048; H 1.691 2.153 2.943; H 0.549 2.757 1.741; H 2.605 2.932 0.621; H 3.257 1.438 1.269; H 1.637 1.807 -1.244; H 2.053 -0.499 -1.691; H 3.876 -1.095 0.221; H 2.505 -2.167 -0.061; H 2.967 -0.286 2.292; H 2.512 -1.978 2.278; H 0.206 -1.437 2.280; H -0.588 0.803 2.501"}}, {"species": "PtMe(cod)⁺", "spin": "singlet", "spins_relaxed": ["singlet", "triplet"], "starts_relaxed": {"by the learned potential": 28, "by DFT": 3}, "in_ωB97X-D3(BJ)": {"parts": [{"part": "Pt", "count": 1, "Hirshfeld_charge_e": 0.54}, {"part": "Me", "count": 1, "distances_Å": {"Pt–C": 2.011}, "Hirshfeld_charge_e": -0.04}, {"part": "cod", "count": 1, "distances_Å": {"Pt–C": [2.085, 2.087, 2.29, 2.331]}, "Hirshfeld_charge_e": 0.5}], "angles_degrees": {"C–Pt–cod": [141]}, "zero_point_energy_eV": 6.039, "atoms_Å": "Pt 0.000 0.000 0.000; C -0.428 0.113 -1.961; H -0.732 -0.901 -2.280; H -1.295 0.799 -2.022; H 0.356 0.478 -2.640; C 0.976 1.831 2.183; C 2.104 1.846 1.131; C 1.756 1.117 -0.159; C 2.029 -0.270 -0.399; C 2.622 -1.240 0.594; C 2.109 -1.083 2.040; C 0.637 -0.724 2.122; C 0.151 0.560 2.215; H 1.397 2.019 3.186; H 0.288 2.667 1.984; H 2.338 2.891 0.884; H 3.031 1.415 1.536; H 1.669 1.745 -1.053; H 2.145 -0.567 -1.448; H 3.721 -1.137 0.563; H 2.405 -2.255 0.227; H 2.696 -0.332 2.586; H 2.266 -2.033 2.570; H -0.064 -1.544 2.326; H -0.897 0.680 2.523"}}, {"species": "PtMe(cod)⁻", "spin": "singlet", "spins_relaxed": ["singlet", "triplet"], "starts_relaxed": {"by the learned potential": 24, "by DFT": 3}, "in_ωB97X-D3(BJ)": {"parts": [{"part": "Pt", "count": 1, "Hirshfeld_charge_e": -0.03}, {"part": "Me", "count": 1, "distances_Å": {"Pt–C": 2.099}, "Hirshfeld_charge_e": -0.45}, {"part": "cod", "count": 1, "distances_Å": {"Pt–C": [2.068, 2.09, 3.233, 3.501]}, "Hirshfeld_charge_e": -0.52}], "angles_degrees": {"C–Pt–cod": [135]}, "zero_point_energy_eV": 5.886, "atoms_Å": "Pt 0.000 0.000 0.000; C -1.016 -0.209 -1.825; H -0.938 -1.270 -2.146; H -2.100 0.018 -1.760; H -0.596 0.402 -2.651; C 1.492 2.218 1.589; C 2.942 2.139 1.078; C 3.073 1.643 -0.339; C 3.120 0.375 -0.762; C 3.114 -0.915 0.019; C 2.600 -0.919 1.466; C 1.166 -0.426 1.682; C 0.699 0.925 1.713; H 1.527 2.705 2.584; H 0.923 2.905 0.934; H 3.372 3.156 1.131; H 3.541 1.526 1.765; H 3.032 2.418 -1.116; H 3.145 0.228 -1.850; H 4.140 -1.339 0.000; H 2.482 -1.616 -0.552; H 3.311 -0.396 2.130; H 2.634 -1.973 1.794; H 0.597 -1.113 2.326; H -0.182 1.083 2.357"}}], "notes_on_the_results": {"doubts": ["ωB97M-V lies 0.33 eV outside the other functionals' range for e⁻ + PtMe(cod) → PtMe⁺ + cod + 2 e⁻, so the main value is unsure. In smaller compounds of transition metals where it did so, CCSD(T) usually lay towards the others.", "In ωB97M-V, PtMe⁺ is a mixture of spins (⟨S²⟩ is 0.34, against 0.00 for a pure singlet), and no energy is corrected for that.", "The run of PtMe⁺ with spin–orbit coupling didn't converge in its own spin, so its values lack that shift."]}, "run_times": ["ωB97X-D3(BJ) relaxations of a neutral species, with its vibrations, and its single points in four functionals and with spin–orbit coupling, and its ions at that structure, its Hartree–Fock orbitals and its dipole in small fields, in PySCF, 2 runs (21 to 25 atoms): 925 to 1,612 s each on 16 vCPUs (AMD EPYC).", "search over the ions' shapes, conformers and spins, with the learned potential OrbMol-v2, 5 runs (4 to 25 atoms): 12 to 204 s each on 4 vCPUs (AMD EPYC).", "ωB97X-D3(BJ) relaxations of a cation, with its vibrations, and its single points in four functionals and with spin–orbit coupling, in PySCF, 2 runs (21 to 25 atoms): 718 to 1,072 s each on 16 vCPUs (AMD EPYC).", "ωB97X-D3(BJ) relaxations of an anion, with its vibrations, and its single points in four functionals and with spin–orbit coupling, in PySCF, 2 runs (21 to 25 atoms): 1,069 to 1,400 s each on 16 vCPUs (AMD EPYC, Intel Xeon).", "ωB97X-D3(BJ) relaxations of a neutral species, with its vibrations, and its single points in four functionals and with spin–orbit coupling, and its ions at that structure, its Hartree–Fock orbitals and its dipole in small fields, in PySCF, 2 runs (4 to 5 atoms): 35 to 426 s each on 4 vCPUs (AMD EPYC).", "ωB97X-D3(BJ) relaxations of a cation, with its vibrations, and its single points in four functionals and with spin–orbit coupling, in PySCF, 2 runs (4 to 5 atoms): 17 to 265 s each on 4 vCPUs (AMD EPYC).", "ωB97X-D3(BJ) relaxations of an anion, with its vibrations, and its single points in four functionals and with spin–orbit coupling, in PySCF, 2 runs (4 to 5 atoms): 29 to 155 s each on 4 vCPUs (AMD EPYC).", "search over shapes, conformers and spins, with the learned potential OrbMol-v2 (5 atoms): 14 s on 4 vCPUs (AMD EPYC).", "ωB97X-D3(BJ) relaxations of a neutral species, with its vibrations, and its single points in four functionals and with spin–orbit coupling, and its ions at that structure, its Hartree–Fock orbitals and its dipole in small fields, in PySCF (20 atoms): 596 s on 8 vCPUs (AMD EPYC).", "ωB97X-D3(BJ) relaxations of a cation, with its vibrations, and its single points in four functionals and with spin–orbit coupling, in PySCF (20 atoms): 1,053 s on 8 vCPUs (AMD EPYC).", "ωB97X-D3(BJ) relaxations of an anion, in PySCF (20 atoms): 167 s on 8 vCPUs (AMD EPYC)."]}